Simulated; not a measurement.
{"formula": "SrRh6Bi4", "space_group": "P-6m2", "property": "electric field gradients and quadrupole couplings", "method": {"name": "r²SCAN", "program": "dft", "known_error": "In our tests on 74 crystals, 83 quadrupole couplings of various elements lay typically 10% from the measured ones, and within 25% four times in five, though small ones can be far off."}, "notes": ["The gradients are for atoms at rest. Vzz is the tensor's principal value of largest size. A coupling is the size of eQVzz/h, for the isotope's tabulated quadrupole moment Q (Stone, IAEA, INDC(NDS)-0833, 2021, and for Bi arXiv:2503.19488). A site's number counts its element's sites in the structure's order. The gradients are calculated with harder PAW data than usual, which can change the gradients at elements other than Bi by about a tenth.", "Spin–orbit coupling is left out, which can move the gradients at and beside Bi. In our tests it moved some heavy elements' by next to nothing, and Bi's in Bi₂Se₃ by over half."], "caution": "Some of these results are doubtful; see the notes after them.", "values": {"sites": {"Sr": {"Vzz_1e21_V_per_m2": -1.49, "asymmetry": 0.0, "isotope": "87Sr", "quadrupole_coupling_size_MHz": 11.0, "highest_NQR_line_MHz": 1.83}, "Rh1": {"Vzz_1e21_V_per_m2": -1.21, "asymmetry": 0.0}, "Rh2": {"Vzz_1e21_V_per_m2": 2.68, "asymmetry": 0.09}, "Bi1": {"Vzz_1e21_V_per_m2": -11.7, "asymmetry": 0.0, "Vzz_axis": "along c", "isotope": "209Bi", "quadrupole_coupling_size_MHz": 120, "highest_NQR_line_MHz": 19.9}, "Bi2": {"Vzz_1e21_V_per_m2": 23.7, "asymmetry": 1.0, "isotope": "209Bi", "quadrupole_coupling_size_MHz": 242, "highest_NQR_line_MHz": 36.9}}}, "structure": {"cell": {"a": 7.799, "c": 4.172}, "sites": [["Sr", "1a", 0, 0, 0], ["Rh", "3j", 0.5377, 0.4623, 0], ["Rh", "3k", 0.2046, 0.7954, 0.5], ["Bi", "1c", "1/3", "2/3", 0], ["Bi", "3k", 0.8103, 0.1897, 0.5]], "relaxed_in": "r²SCAN", "starting_structure": "a calculated one from the Alexandria database"}, "ground_state": {"method": "r²SCAN", "program": "dft", "energy_above_hull_meV_per_atom": 62, "magnetic_order": "none"}, "notes_on_the_results": {"notes": ["By Löwdin's projections, Bi1's p orbital along the axis of Vzz holds 1.07 electrons, and the two across it 1.05 each on average; Bi2's p orbital along the axis of Vzz holds 1.01 electrons, and the two across it 1.10 each on average. These counts move charge from anions to cations, so they compare only between sites with like neighbours, and to about 0.03 electron. In our tests an imbalance of under 0.2 electron followed the gradient poorly.", "At Sr, Rh1 and Rh2, a coarser mesh of k-points may change the gradient by up to a quarter, or by 0.04 × 10²¹ V/m² where it is small.", "Where the asymmetry is near 1, Vzz's sign and axis say little."]}, "run_times": {"this_property": ["r²SCAN single point with electric field gradients, 2 runs (11 atoms, 800 eV cutoff): 78 s (588 k-points) and 97 s (960 k-points) on 4 vCPUs (AMD EPYC).", "r²SCAN single point (11 atoms, 588 k-points): 51 s on 4 vCPUs (AMD EPYC).", "Together these used 15 vCPU-minutes."]}}